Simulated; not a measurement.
{"formula": "Sc2HfGe2", "space_group": "P4/mbm", "property": "electric field gradients and quadrupole couplings", "method": {"name": "r²SCAN", "program": "dft", "known_error": "In our tests on 74 crystals, 83 quadrupole couplings of various elements lay typically 10% from the measured ones, and within 25% four times in five, though small ones can be far off."}, "notes": ["The gradients are for atoms at rest. Vzz is the tensor's principal value of largest size. A coupling is the size of eQVzz/h, for the isotope's tabulated quadrupole moment Q (Stone, IAEA, INDC(NDS)-0833, 2021).", "Spin–orbit coupling is left out, which can move the gradients at and beside Hf. In our tests it moved some heavy elements' by next to nothing, and Bi's in Bi₂Se₃ by over half."], "caution": "Some of these results are doubtful; see the notes after them.", "values": {"sites": {"Sc": {"Vzz_1e21_V_per_m2": 0.94, "asymmetry": 0.16, "Vzz_axis": "at right angles to c", "isotope": "45Sc", "quadrupole_coupling_size_MHz": 5.03, "highest_NQR_line_MHz": 1.07}, "Hf": {"Vzz_1e21_V_per_m2": 12.4, "asymmetry": 0.0, "isotope": "177Hf", "quadrupole_coupling_size_MHz": 1010, "highest_NQR_line_MHz": 216}, "Ge": {"Vzz_1e21_V_per_m2": 8.16, "asymmetry": 0.7, "isotope": "73Ge", "quadrupole_coupling_size_MHz": 38.7, "highest_NQR_line_MHz": 6.18}}}, "structure": {"cell": {"a": 7.135, "c": 3.868}, "sites": [["Sc", "4g", 0.1681, 0.6681, 0], ["Hf", "2b", 0, 0, 0.5], ["Ge", "4h", 0.3641, 0.8641, 0.5]], "relaxed_in": "r²SCAN", "starting_structure": "a calculated one from the Alexandria database"}, "ground_state": {"method": "r²SCAN", "program": "dft", "energy_above_hull_meV_per_atom": 96, "magnetic_order": "none"}, "notes_on_the_results": {"notes": ["At Hf and Ge, a coarser mesh of k-points may change the gradient by up to a quarter, or by 0.04 × 10²¹ V/m² where it is small."]}, "run_times": {"this_property": ["r²SCAN single point with electric field gradients, 2 runs (10 atoms): 12 s (980 k-points) and 20 s (1,920 k-points) on 16 vCPUs (AMD EPYC)."]}}